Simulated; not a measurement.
{"formula": "ScB12", "space_group": "Fm-3m", "property": "vacancy", "of": {"defect": "Sc vacancy", "charge": 0}, "method": {"name": "r²SCAN supercell, relaxed in a fixed cell", "program": "dft", "known_error": "In 25 pure metals the vacancy's energy was 0.3 eV from the measured one on average and up to 1.1 eV off; no alloy or metallic compound was checked, and of magnetic compounds only two oxides, whose O vacancies were 0.3 and 0.9 eV too high."}, "notes": ["It is in a supercell of 104 atoms that repeats every 10.5 Å.", "In the compound the chemical potential of Sc is at most its element's, and wherever it is lower, the vacancy costs less by as much."], "values": {"formation_energy_with_its_atom_put_in_its_element_eV": 5.12, "the_same_with_no_atom_moved_eV": 5.87, "element_as": "hcp Sc (space group P6_3/mmc, ferromagnetic in r²SCAN, unlike the real metal; the moments lower it by about 40 meV per atom)", "change_of_net_moment_muB": 0.0}, "structure": {"cell": {"a": 7.4}, "sites": [["Sc", "4a", 0, 0, 0], ["B", "48i", 0.5, 0.1693, 0.1693]], "relaxed_in": "r²SCAN", "starting_structure": "a measured one from the Crystallography Open Database"}, "ground_state": {"method": "r²SCAN", "program": "dft", "energy_above_hull_meV_per_atom": 0, "magnetic_order": "none"}, "notes_on_the_results": {"notes": ["Relaxing moves the nearest atoms: 24 B by between 0.28 Å inwards and 0.17 Å outwards. The distances that shorten by 0.4 Å or more, to under 3.6 Å, are 4 B–B from 2.51 to 2.04 Å and 8 B–B from 3.89 to 3.49 Å.", "A learned potential (PET-OMat) gave DFT its first guess. It also pushed the atoms around this vacancy to look for other minima, and the lowest that it reached in that way led DFT to the form that counts. Such a search can miss a still lower one. Also relaxed: the same site from its first guess, 0.71 eV higher (its largest move is B's 0.01 Å)."]}, "run_times": {"this_property": ["The learned potential PET-OMat, relaxations of a supercell with a vacancy (103 atoms, 1 defect position): 87 s on 16 vCPUs (AMD EPYC).", "r²SCAN relaxation in a fixed cell, 3 runs (3×3×3 k-mesh): from 22 s (103 atoms, 4 steps) to 3.9 min (103 atoms, 8 steps) on 16 vCPUs, summing to 5.5 min.", "r²SCAN single point, 6 runs (103 atoms): from 11 s (3×3×3 k-mesh) to 91 s (3×3×3 k-mesh, spin-polarised) on 16 vCPUs, summing to 3.8 min.", "r²SCAN single point, 2 runs (13 atoms): 2 s (6×6×6 k-mesh) and 5 s (12×12×12 k-mesh) on 4 vCPUs (AMD EPYC).", "Together these used 2.9 vCPU-hours.", "Its runs, timed or not, include those on the perfect crystal, but not any shared ones behind its element's energy."]}}